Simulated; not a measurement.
{"formula": "InGaAs2", "space_group": "I-42d", "property": "point defect", "of": {"defect": "C on As's site"}, "method": {"name": "r²SCAN+rVV10 supercell at one k-point, searched from several starting structures in PBEsol, corrected for its size, and set against HSE06's band edges", "program": "VASP 6.6.1, with our DFT code for the band edges and the permittivity, and pydefect 0.10.1 for the correction", "known_error": "Twenty-four acceptors' levels were 0.26 eV from measured ones on average, and mostly too deep; formation energies were 0.5 eV off for Schottky and Frenkel pairs, nearly all in halides, and a like calculation of neutral oxygen vacancies was 0.8 eV off."}, "notes": ["Charges from +1 to −1 were calculated, in a supercell of 48 atoms whose images lie 11.0 Å apart. There, at one mean-value k-point, away from Γ, VASP relaxed eight defect structures with PBEsol, and then, with r²SCAN+rVV10, the best at each charge that the defect held. A relaxation stops, often at its first step in the second functional, once it is predicted to gain under 4 meV more in the first or 8 meV in the second, and that gain is counted. One that runs out of steps may have up to 50 meV left. The size correction (after Kumagai and Oba) uses a static permittivity of 13.8 to 13.9 by axis, from our DFT code's perturbation theory with r²SCAN. That functional gives this crystal a direct gap of only 0.53 eV, so the permittivity is a rough one, from a coarse k-mesh that avoids the points of high symmetry.", "Only the nearest neighbours are listed, so longer bonds may be left out."], "caution": "Some of these results are doubtful; see the notes after them.", "structure": {"cell": {"a": 5.875, "c": 11.654}, "sites": [["In", "4a", 0, 0, 0], ["Ga", "4b", 0, 0, 0.5], ["As", "8d", 0.2757, 0.25, 0.125]], "relaxed_in": "r²SCAN+rVV10", "starting_structure": "a calculated one from the Alexandria database"}, "values": {"host_band_gap_eV": 0.86, "stable_charges": [0, -1], "transition_levels": [{"charges": "0/-1", "above_valence_band_eV": 0.02, "below_conduction_band_eV": 0.84, "kind": "shallow acceptor"}], "formation_energy_with_fermi_level_at_valence_band_top_eV": {"0": 2.55, "-1": 2.57}, "formation_energy_with_fermi_level_in_mid_gap_eV": 2.14, "growth_for_these_energies": {"favours_the_defect": "most", "chemical_potentials_from_elements_at_0_K_eV": {"C": 0.0, "As": -0.72}, "in_equilibrium_with": ["the phases into which the crystal would decompose, in its place", "elemental C", "elemental In", "solid GaAs from the Materials Project"]}}, "ground_state": {"method": "r²SCAN+rVV10", "program": "our DFT code", "energy_above_hull_meV_per_atom": 8, "magnetic_order": "none"}, "notes_on_the_results": {"notes": ["Aligned by the mean electrostatic potential, HSE06's valence-band top lies 0.15 eV below r²SCAN+rVV10's, and its conduction-band bottom 0.21 eV above r²SCAN+rVV10's, whose gap is 0.51 eV with the supercell's settings. Unless it is said below, a deep level stays put while those edges move, so its depth changes by that edge's shift.", "The level (0/−1) is shallow: no deeper state of its hole was found by a search that began in PBEsol, and a hydrogen-like model with a calculated band mass of 0.33 free-electron masses binds it by roughly 0.023 eV.", "At a charge of −1, it has 2 Ga at 2.03 Å and 2 In at 2.25 Å, where As had 2 Ga at 2.45 Å and 2 In at 2.63 Å.", "These energies put the crystal 8 meV per atom above its competing phases of other formulas, which is within the functional's error, so it is taken as level with them, which narrows the chemical potentials' range or fixes them.", "With the Fermi level at the valence-band top, the formation energy is 4.21 eV at a charge of +1. By these runs that charge is never stable, and in a larger cell the defect may not keep it.", "The remaining notes are on the crystal's structure and ground state.", "Only estimates put some other structures of this formula higher, so one may still be lower. They rest partly on a stored DFT result in our DFT code's r²SCAN, shifted by a fit to the scale of our DFT code's r²SCAN+rVV10, and partly on a structure that a learned potential relaxed, and DFT didn't.", "At its size, the gap in r²SCAN+rVV10 is typically 20 to 40% too narrow, by our tests, and can be under half the real one."]}, "run_times": {"this_property": ["Our DFT code, r²SCAN single point, 2 runs (8 atoms): 7 s (75 k-points) and 13 s (200 k-points) on 4 vCPUs (AMD EPYC).", "Our DFT code, r²SCAN single point with band energies, 3 runs (8 atoms): from 10 s (5×5×5 k-mesh, bands at 4 k-points) to 21 s (147 k-points, bands at 70 k-points) on 4 vCPUs (AMD EPYC), summing to 42 s.", "Our DFT code, HSE06 single point (8 atoms, 75 k-points): 31 s on 16 vCPUs (AMD EPYC).", "Our DFT code, r²SCAN DFPT permittivity and Born charges with their ground state (8 atoms, 75 k-points): 9.6 min on 4 vCPUs (AMD EPYC).", "Our DFT code, r²SCAN DFPT Γ-point phonons with their ground state (8 atoms, 75 k-points): 8.4 min on 16 vCPUs (AMD EPYC).", "pydefect, finite-size charge corrections, 7 runs: 2 to 3 s each on 4 vCPUs (AMD EPYC), summing to 17 s.", "Its runs, timed or not, include those on the perfect crystal, and any on an element, but not those behind its hull of competing phases."]}}